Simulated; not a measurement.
{"formula": "Y2MgC", "space_group": "P6_3/mmc", "property": "altermagnetism and spin splitting", "method": {"name": "r²SCAN", "program": "dft", "known_error": "Its classing of a given order agreed with a second analysis for all 137 antiferromagnets in our tests, and r²SCAN overstated the largest splitting by 40% in the one metal that we set against photoemission (Yang et al., arXiv:2405.12575)."}, "caution": "The crystal's structure or ground state is in some doubt; see the notes after the results.", "structure": {"cell": {"a": 3.585, "c": 17.239}, "sites": [["Y", "4f", "1/3", "2/3", 0.5783], ["Mg", "2c", "1/3", "2/3", 0.25], ["C", "2a", 0, 0, 0]], "relaxed_in": "r²SCAN", "starting_structure": "a calculated one from the Alexandria database"}, "values": {"is_altermagnet": true, "largest_spin_moment_within_a_sphere_μB": 0.08, "wave_type": "g", "mean_splitting_in_the_top_1_eV_of_filled_states_eV": 0.032, "mean_splitting_in_the_bottom_1_eV_of_empty_states_eV": 0.021, "largest_splitting_in_those_filled_states_eV": 0.171, "largest_spin_polarisation_of_a_current_percent": 0, "is_clearly_below_other_sorts_of_order": null, "best_other_order_less_best_altermagnet_meV_per_magnetic_atom": 6.1}, "ground_state": {"method": "r²SCAN", "program": "dft", "energy_above_hull_meV_per_atom": 27, "magnetic_order": "antiferromagnetic"}, "notes_on_the_results": {"notes": ["In the calculated order, spins are parallel out to 4.94 Å, and opposed in all of the Y–Y pairs at 5.92 Å and in none at 6.11 Å. The real crystal's pattern can be another.", "It is an altermagnet, of g-wave type. No translation or inversion takes one spin's atoms to the other's, but a sixfold screw rotation does. So the two spins' bands are split, with a sign that changes across four surfaces through Γ. Of the orders that were searched, the best that isn't an altermagnet lies 20 meV per Y higher. An order that alternates from cell to cell is no altermagnet. For each of the 3 distinct ways to double the cell, the one that is most like this order was also run, with no atom moved from this order's own relaxed structure. The lowest of those, which alternates across the (001) planes, lies 6.1 meV per Y higher. The energy that is given for the best other order counts the lowest of the doubled cells too.", "The splittings leave out spin–orbit coupling, and are between each band and the same band of the other spin at its k-point. A mean splitting is over a mesh of 1,009 k-points that is skewed to keep off the planes where symmetry allows no splitting. The largest splitting found in the top 1 eV of the filled states is 0.17 eV, between −0.52 and −0.35 eV from the Fermi level, at a point near k = (0.44, 0.06, 0.23). Bands are paired in order of energy, which understates a splitting where they cross. By its symmetry, a current is unpolarised in every direction. Here k is in the reciprocal axes of the conventional cell.", "The remaining notes are on the crystal's structure and ground state.", "Only some starts reach its moments, and DFT often gives such a metal moments that the real one lacks, so this one's may not be real."]}, "run_times": {"this_property": ["r²SCAN single point with band energies (8 atoms, 588 k-points, bands at 504 k-points, spin-polarised): 28 s on 16 vCPUs (AMD EPYC).", "r²SCAN single point, 4 runs (spin-polarised): from 10 s (8 atoms, 576 k-points) to 59 s (16 atoms, 288 k-points) on 16 vCPUs (AMD EPYC), summing to 2.0 min.", "Together these used 40 vCPU-minutes."]}}